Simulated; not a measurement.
{"formula": "Mn3CrO8", "space_group": "R-3m", "property": "relaxed structure and formation energy", "method": {"name": "r²SCAN+U+rVV10 (U = 1.7 eV on Mn and 1 eV on Cr)", "program": "dft", "known_error": "On oxides and halides with a U in our tests, it missed measured formation enthalpies by 0.03 eV per atom and volumes by 2% on average. Its competing phases and elements may have used any of our builds. Put on one zero, their energies agreed within 0.13 meV per atom in nine of ten, but about one magnetic run in fifty ended in another state."}, "notes": ["A learned potential took the relaxation's first steps, and DFT finished it. No distortion of lower symmetry was looked for, except any that an order of spins or orbitals brings, so the crystal may be unstable against one.", "The hull is built from a list of measured and predicted phases of these elements, in the same method. Most of those were relaxed by a learned potential and then loosely by DFT, which in a few left the potential's cell as it was.", "The energies of the metals with a U, and of O₂, F₂ and Cl₂, each have a shift that is fitted to measured formation enthalpies.", "A label such as O1 counts that element's sites, in the structure's order.", "The formation energy is relative to Mn's fitted energy, Cr's fitted energy and O₂'s fitted energy.", "In our tests on oxides, the gap in r²SCAN with a U missed measured ones by 0.5 eV on average, and was about as often too wide as too narrow.", "r²SCAN+U+rVV10 can choose the wrong magnetic order, or give one to a crystal that really has none."], "caution": "Some of these results are doubtful; see the notes after them.", "values": {"formation_energy_eV_per_atom": -1.789, "energy_above_hull_meV_per_atom": 119, "band_gap_eV": 0.58, "gap_is_direct": false, "least_direct_gap_eV": 0.83, "density_g_per_cm3": 4.56, "volume_Å3_per_atom": 10.47, "magnetic_order": "ferromagnetic", "kind_of_order_is_decided_in_this_method": false, "net_moment_μB_per_formula_unit": 11.0, "dimensions_of_bonding": 2, "is_polar": false, "nearest_neighbours_Å": {"Mn–O": 1.9, "Cr–O": 1.91}, "neighbours": {"Mn": "6 O (4 at 1.90 and 2 at 1.91 Å) [MnO₆ octahedron, angles 82 to 98°]", "Cr": "6 O at 1.91 Å [CrO₆ octahedron, angles 82 to 98°]", "O1": "3 Mn at 1.91 Å", "O2": "2 Mn at 1.90 Å and 1 Cr at 1.91 Å"}, "shortest_distances_of_other_pairs_Å": {"Mn–Mn": 2.87, "Mn–Cr": 2.87}, "lowest_mixture_of_other_formulas": [{"formula": "MnO2", "space_group": "P4_2/mnm", "share_of_atoms": 0.75, "formation_energy_eV_per_atom": -1.849, "structure_is_from": "the Materials Project"}, {"formula": "CrO2", "space_group": "P4_2/mnm", "share_of_atoms": 0.25, "formation_energy_eV_per_atom": -2.087, "structure_is_from": "the Materials Project"}], "energy_above_that_mixture_meV_per_atom": 119}, "structure": {"cell": {"a": 5.744, "c": 13.197}, "sites": [["Mn", "9d", 0.5, 0, 0.5], ["Cr", "3b", 0, 0, 0.5], ["O", "6c", 0, 0, 0.2384], ["O", "18h", 0.1659, 0.8341, 0.0955]], "relaxed_in": "r²SCAN+U+rVV10 (U = 1.7 eV on Mn and 1 eV on Cr)", "before_relaxation": {"source": "a calculated one from the Alexandria database", "space_group": "R-3m", "cell": {"a": 5.869, "c": 14.941}, "sites": [["Mn", "9d", 0.5, 0, 0.5], ["Cr", "3b", 0, 0, 0.5], ["O", "6c", 0, 0, 0.2308], ["O", "18h", 0.1662, 0.8338, 0.1028]]}}, "notes_on_the_results": {"notes": ["Another state ties with parallel spins, which are shown by convention.", "Through its 6 O, Mn shares edges with 4 Mn and 2 Cr. Through its 6 O, Cr shares edges with 6 Mn.", "The strongest bonds, judged by their lengths, form layers, and the shortest contact between those is O–O at 3.01 Å.", "Another structure of this formula, one from the Materials Project in space group P6_3mc, lies 44 meV per atom below the crystal. That structure has a formation energy of −1.834 eV per atom and 10.0 Å³ per atom, and is listed with 24 atoms in its primitive cell. On its own mesh of k-points, that structure's gap is 0.6 eV in r²SCAN+U+rVV10 (a full calculation may find another magnetic order, and a gap that differs by about 1 eV).", "The magnetic order is undecided, since the lowest states are too close to rank with confidence.", "The gap depends on the order: in r²SCAN+U+rVV10 and on the same k-points, another state, with opposed spins and no net moment, has a gap that is 0.10 eV wider.", "Occupations of the d shells' natural orbitals, out of 1 for each spin, with U = 1 eV on Cr and 1.7 eV on Mn: Mn, majority 0.99 × 2, 0.98, 0.52 × 2 and minority 0.32 × 2, 0.11 × 2, 0.10; Cr, majority 0.97 × 2, 0.41 × 2, 0.36 and minority 0.33 × 2, 0.15, 0.13 × 2.", "The electrons with a U may settle in several states, and this is the lowest that a search found in this cell.", "The band gap is indirect, from the zone-boundary point k = (0, 0.5, 1) to Γ. Both edges of the gap belong to the majority spin. The least direct gap within one spin lies at the zone-boundary point k = (0.5, 0, 0.5). Here k is in the reciprocal axes of the conventional cell."]}, "run_times": {"relaxation_and_ground_state": ["The learned potential PET-OMat, first guess at the structure, which DFT may not use (12 atoms): 8 s on 4 vCPUs (Intel Xeon).", "r²SCAN+U+rVV10 single point, 11 runs (12 atoms): from 7 s (50 k-points, spin-polarised, light settings) to 16 s (6×6×6 k-mesh, spin-polarised, light settings) on 4 vCPUs, summing to 2.2 min.", "r²SCAN+U+rVV10 single point, 12 runs (spin-polarised): from 8 s (24 atoms, 98 k-points, light settings) to 31 s (24 atoms, 108 k-points, light settings) on 16 vCPUs (AMD EPYC), summing to 2.6 min.", "r²SCAN+U+rVV10 search for the lowest filling of the orbitals, 2 runs (12 atoms, spin-polarised, light settings): 10 s (3×3×3 k-mesh) and 53 s (16 k-points) on 4 vCPUs.", "r²SCAN+U+rVV10 relaxation, 7 runs (spin-polarised): from 10 s (12 atoms, 7×7×7 k-mesh, 2 steps) to 19 s (24 atoms, 200 k-points, 5 steps) on 16 vCPUs (AMD EPYC), summing to 95 s.", "r²SCAN+U+rVV10 single point with band energies, 2 runs (12 atoms, 400 k-points, spin-polarised): 10 s (bands at 34 k-points) and 13 s (bands at 112 k-points) on 16 vCPUs (AMD EPYC).", "Together these used 86 vCPU-minutes."]}}